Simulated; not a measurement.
{"material": "A free film of tetragonal (P4₂/nmc) ZrO2 with (101) faces, 2 layers of cations thick, with its lattice free, bare", "series": ["A free film of tetragonal (P4₂/nmc) ZrO2 with (101) faces, 2 layers of cations thick, bare. What changes is the strain.", "A free film of tetragonal (P4₂/nmc) ZrO2 with (101) faces, with its lattice free, bare. What changes is the thickness.", "A free film of a compound in the phase tetragonal (P4₂/nmc) with (101) faces, 2 layers of cations thick, with its lattice free, bare. What changes is the compound.", "A free film of ZrO2 with faces that come from the fluorite cube's {111}, 2 layers of cations thick, with its lattice free, bare. What changes is the phase and its face."], "method": "Plane-wave PAW DFT in VASP 6.6.1, with static nuclei and a 600 eV cutoff, on a neutral periodic film of Zr8O16 with 14 Å of vacuum and a dipole correction. It was cut from the crystal's r²SCAN+rVV10 structure (indexed on a cell of 3.595, 3.595 and 5.204 Å at 90.0°, 90.0° and 90.0°), with a face of 7.189 × 7.275 Å at 60.4°. Energies are on a 1×2 k-mesh that is shifted off Γ. Levels are on a 2×2 one with Γ, which can miss a band's edge, and so are HSE06's energies, as differences from r²SCAN+rVV10's. One-shot HSE06 is HSE06's energy and levels on r²SCAN+rVV10's orbitals, without self-consistency. There is no vibrational energy, substrate or electrode. It began as the film that was found at that lattice with the help of the learned potential PET-MAD, whose search is in its own record, and r²SCAN+rVV10 then relaxed its atoms and its face's cell, with steps from PET-MAD. Areas are those before that, and its bonds are compared with the crystal's with that strain undone. Every atom was free, with no symmetry. The other functionals' values are single points on that structure and on its crystal's. By our own marks, a film keeps its phase if at most a twentieth of its middle layers' bonds break, as few are new, and as vectors they lie within 0.3 Å of the crystal's on average, and keep 40% of the differences between their lengths. A bond that moves by over 1.2 Å counts as broken.", "known_errors": ["r²SCAN+rVV10's bare surface energies, as means over Wulff shapes, against 17 measured on oxides, nearly all by calorimetry on powders: 28% off on average (our mark is 25%), and 7 are too large in size; the changes between them are 79% off (mark 50%), and 37 of 49 go the right way. This missed our marks. The measurements disagree too: monoclinic ZrO2 has 3.45 J/m² by its heat of solution (Radha et al., 2009), and 1.93 by that of adsorbing water (Drazin and Castro, 2015).", "r²SCAN+rVV10's shifts of the outer atoms, against 18 from diffraction on TiO2, Al2O3, MgO and ZnO: 64% off on average (our mark is 40%), and 12 are too large in size; 16 of 18 have the right sign. This missed our marks.", "The crystals' ionisation energies in HSE06, one-shot or self-consistent, against 9 from photoemission on oxides and GaN: 7% off on average (our mark is 10%), and 3 are too large in size; the changes between them are 71% off (mark 50%), and 24 of 27 go the right way. This missed our marks.", "A search with twice the effort, from another seed, found a lower form, by over 0.02 J/m², in 0 of 40 bare films that keep their phase. The largest gain was 0.00 J/m², or 0% of their mean surface energy.", "The records give the forms so found, but a film with no such start may have missed as much.", "In PBEsol, Quantum ESPRESSO's energies for each area differ from VASP's by 1.1% on average, in 82 of our bare films.", "On average over the 319 of our bare ZrO2 films that had both, one-shot HSE06 differs from self-consistent HSE06 by 0.2% in the energy for each area, +0.05 eV (+0.6%) in the ionisation energy and +0.12 eV (+2.4%) in the gap."], "doubts": ["Some of these results are doubtful; see the notes after them."], "thickness_at_the_crystal's_density_nm": 0.59, "energies": {"about": "The film's energy over that of its crystal, for the area of its two faces, so it's their mean.", "excess_energy_J_per_m2": {"r²SCAN+rVV10": 1.048, "r²SCAN": 0.867, "PBEsol": 0.781, "LDA": 0.921, "one-shot HSE06": 0.745, "HSE06": 0.744, "spread_as_percent_of_the_main_value": 29}, "the_compound's_usual_phase": "monoclinic (P2₁/c)", "the_film's_energy_over_that_phase's_crystal_meV_per_cation": {"r²SCAN+rVV10": 804.3, "r²SCAN": 694.7, "PBEsol": 633.0, "LDA": 708.1, "one-shot HSE06": 625.0, "HSE06": 623.0}, "its_own_crystal's_part_of_that_meV_per_cation": {"r²SCAN+rVV10": 60.9, "r²SCAN": 79.8, "PBEsol": 78.7, "LDA": 54.7, "one-shot HSE06": 96.6, "HSE06": 95.3}}, "r²SCAN+rVV10_stress": {"principal_strains_percent": [-5.12, -6.55], "energy_gained_by_freeing_the_lattice_meV_per_cation": 245.4}, "levels_eV": {"the_top's_vacuum_over_the_bottom's": {"r²SCAN+rVV10": 0.0, "r²SCAN": 0.0, "PBEsol": 0.0, "LDA": 0.0, "HSE06": 0.0}, "about_the_edges": "Against the vacuum beside each face. The film's own edges are its last filled and first empty levels, wherever in the film they lie.", "the_film's_own_edges": {"r²SCAN+rVV10": {"top": {"ionisation_energy": 7.77, "electron_affinity": 3.19}, "bottom": {"ionisation_energy": 7.77, "electron_affinity": 3.19}, "gap": 4.59}, "one-shot HSE06": {"top": {"ionisation_energy": 8.5, "electron_affinity": 2.7}, "bottom": {"ionisation_energy": 8.5, "electron_affinity": 2.71}, "gap": 5.8}, "HSE06": {"top": {"ionisation_energy": 8.48, "electron_affinity": 2.77}, "bottom": {"ionisation_energy": 8.48, "electron_affinity": 2.77}, "gap": 5.71}}}, "r²SCAN+rVV10_structure": {"about": "Coordinations are Hoppe's effective ones, with their weighted bond lengths. An anion's charge is Bader's, with its hydrogens'. A face's anions are those down to 1.2 Å under its outer layer of cations.", "space_group_within_0.05_A": "P-3m1", "its_cut_leaves_two_like_faces": true, "the_crystal": {"coordination": 6.7, "bond_A": 2.156, "bader_charge_e": 2.69, "anions": ["8 O on 4 cations at 2.23 Å, -1.34 e"]}, "layers_of_cations_from_the_top": {"coordination": [6.9, 6.9], "bond_A": [2.157, 2.157], "bader_charge_e": [2.68, 2.68]}, "spacings_between_them_A": [3.064], "their_changes_from_the_crystal's_percent": [3.6], "each_face's_anions_and_any_foreign_ones_inside": {"top": ["4 O on 3 cations at 2.16 Å, -1.34 e", "4 O on 4 cations at 2.16 Å, -1.34 e"], "bottom": ["4 O on 3 cations at 2.16 Å, -1.34 e", "4 O on 4 cations at 2.16 Å, -1.34 e"]}, "cell_A": [[6.821, 0.003, 0.0], [3.413, 5.912, 0.0], [0.0, 0.0, 18.8]], "fractional_positions": {"O": "0.9687 0.0624 0.6287; 0.9686 0.5627 0.6287; 0.4685 0.5627 0.6287; 0.4686 0.0625 0.6287; 0.6352 0.2294 0.5380; 0.1352 0.2294 0.5380; 0.6353 0.7292 0.5380; 0.1353 0.7292 0.5380; 0.3013 0.8963 0.4621; 0.8013 0.8963 0.4620; 0.8014 0.3962 0.4620; 0.3014 0.3961 0.4620; 0.9679 0.5630 0.3713; 0.4679 0.5630 0.3713; 0.4681 0.0628 0.3713; 0.9681 0.0628 0.3713", "Zr": "0.3017 0.3961 0.5815; 0.8017 0.3961 0.5815; 0.3016 0.8962 0.5815; 0.8017 0.8962 0.5815; 0.6348 0.7295 0.4186; 0.1349 0.7295 0.4186; 0.1348 0.2296 0.4184; 0.6348 0.2296 0.4184"}}, "notes_on_the_results": {"doubts": ["This film has left the phase that it was cut from, so its values are those of what it became, and its energy for each area isn't that phase's surface energy. "]}, "run_times": ["a crystal's r²SCAN+rVV10 relaxation in VASP, with steps from PET-MAD, 10 runs (12 to 24 atoms): 274 to 1,537 s each on 16 vCPUs (AMD EPYC, Intel Xeon).", "a search of the faces with the learned potential PET-MAD, 2 runs (24 atoms): 105 to 206 s each on 16 vCPUs (AMD EPYC).", "a film's r²SCAN+rVV10 relaxation in VASP, with steps from PET-MAD, 2 runs (24 atoms): 398 to 1,217 s each on 8 vCPUs (AMD EPYC).", "relaxations with the learned potential PET-MAD, 2 runs (24 atoms): 42 to 44 s each on 8 vCPUs (AMD EPYC, Intel Xeon).", "a film's single points in VASP, in r²SCAN+rVV10, r²SCAN, PBEsol and the LDA, with Bader's charges by critic2 (24 atoms): 458 s on 8 vCPUs (AMD EPYC).", "a film's one-shot HSE06 single point in VASP, after one in r²SCAN+rVV10 (24 atoms): 346 s on 16 vCPUs (Intel Xeon).", "a film's HSE06 single point in VASP, after one in r²SCAN+rVV10 (24 atoms): 1,459 s on 16 vCPUs (Intel Xeon).", "a crystal's single points in VASP, in r²SCAN+rVV10, r²SCAN, PBEsol and the LDA, with Bader's charges by critic2 (12 atoms): 263 s on 8 vCPUs (AMD EPYC).", "a crystal's one-shot HSE06 single point in VASP, after one in r²SCAN+rVV10, 3 runs (12 atoms): 183 to 312 s each on 8 vCPUs (AMD EPYC).", "a crystal's HSE06 single point in VASP, after one in r²SCAN+rVV10, 3 runs (12 atoms): 952 to 1,488 s each on 32 vCPUs (AMD EPYC).", "a crystal's single points in VASP, in r²SCAN+rVV10, r²SCAN, PBEsol and the LDA, with Bader's charges by critic2, 2 runs (12 atoms): 155 to 179 s each on 16 vCPUs (AMD EPYC).", "a crystal's r²SCAN+rVV10 relaxation in VASP, with steps from PET-MAD, 2 runs (12 atoms): 330 to 446 s each on 8 vCPUs (Intel Xeon)."]}